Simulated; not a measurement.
{"formula": "Sc4GeCSb", "space_group": "Cmcm", "property": "orbital make-up of the electronic states", "method": {"name": "r²SCAN, with Löwdin's projections of the states", "program": "our DFT code", "known_error": "In our tests on 61 crystals, our DFT code and VASP agreed within 0.05 eV on a centre and 1 point on a share nine times in ten, but another choice of orbitals often changes a share by 10 to 60% of itself, and typically moves a centre by 0.1 eV, or by 0.3 for an early metal's d and 0.7 for a metal's p."}, "notes": ["Our DFT code projects the states on free atoms' orbitals, made orthogonal by Löwdin's method, and our own script averages over energy, so counts and shares are approximate.", "A shell's centre is the mean energy of the middle 80% of its filled states, over all its element's atoms, and its marks are the means around their 10% and 90% points. Its count includes its share of the bonds, so a formally empty shell has one too.", "Energies are from the Fermi level, and states are counted down to −17 eV. A shell may have gaps between its marks, so its centre is a mean and needn't be a level. Weight in a distant band can pull a mark far out, and the centre too.", "Densities of states are of both spins, and are converged to about 5%, except beside narrow peaks and in dips. Those at the Fermi level are averaged over about 0.1 eV, so beside a steep edge they take in its tail.", "The rest of the states lies in shells that aren't named, such as most elements' outer s, or in no orbital, as between the atoms. Most metals' empty p shells aren't projected on, so their neighbours' counts and shares take in part of that weight.", "The d shell of Sc is wide enough to take in part of the neighbours' states, so its weight in the filled states and at the Fermi level can be too high.", "These states are calculated without spin–orbit coupling, which would split Sb 5p."], "values": {"filled_shells": {"Sc 3d": {"electrons_per_atom": 1.8, "centre_eV": -2.67, "lower_mark_eV": null, "upper_mark_eV": -0.5}, "Ge 4s": {"electrons_per_atom": 1.5, "centre_eV": -8.65, "lower_mark_eV": -8.8, "upper_mark_eV": -7.3}, "Ge 4p": {"electrons_per_atom": 3.5, "centre_eV": -2.32, "lower_mark_eV": -4.2, "upper_mark_eV": -1.5}, "C 2p": {"electrons_per_atom": 3.5, "centre_eV": -3.19, "lower_mark_eV": -4.7, "upper_mark_eV": -2.1}, "Sb 5s": {"electrons_per_atom": 1.6, "centre_eV": -10.3, "lower_mark_eV": -10.7, "upper_mark_eV": -8.9}, "Sb 5p": {"electrons_per_atom": 4.0, "centre_eV": -3.51, "lower_mark_eV": -4.7, "upper_mark_eV": -2.2}}, "states_at_the_fermi_level_per_eV_per_atom": 0.68, "mean_states_per_eV_per_atom_in_ranges_from_the_fermi_level": {"−1.5 to 0 eV": 0.19, "−0.3 to 0 eV": 0.43, "0 to 0.3 eV": 0.86, "0 to 1.5 eV": 1.03}, "shares_at_the_fermi_level_percent": {"Sc 3d": 91, "Ge 4p": 2, "C 2p": 1, "Sb 5p": 1, "the rest": 5}, "states_at_the_fermi_level_per_eV_per_atom_of_its_element": {"Sc 3d": 1.08, "Ge 4s": 0.008, "Ge 4p": 0.09, "C 2p": 0.049, "Sb 5s": 0.007, "Sb 5p": 0.048}}, "structure": {"cell": {"a": 6.213, "b": 14.466, "c": 6.222}, "sites": [["Sc", "4c", 0, 0.0873, 0.25], ["Sc", "4c", 0, 0.4038, 0.25], ["Sc", "8d", 0.25, 0.25, 0], ["Ge", "4c", 0, 0.8886, 0.25], ["C", "4c", 0, 0.2468, 0.25], ["Sb", "4c", 0, 0.604, 0.25]], "relaxed_in": "r²SCAN", "starting_structure": "a calculated one from the Alexandria database"}, "ground_state": {"method": "r²SCAN", "program": "our DFT code", "energy_above_hull_meV_per_atom": 9, "magnetic_order": "none"}, "notes_on_the_results": {"notes": ["Part of Sc 3d lies far down, among the s bands, which pull its lower mark down to −7.2 eV, so that isn't given as a value.", "Within 1.5 eV of the Fermi level the density of states, per eV and atom and averaged over about 0.1 eV, is highest (2.03) at +1.30 eV. Within 1.5 eV of the Fermi level it is lowest (0.043) at −0.55 eV."]}, "run_times": {"this_property": ["Our DFT code, r²SCAN single point with density of states (14 atoms, 6×6×6 k-mesh, 1,584-point k-mesh for the density of states): 49 s on 16 vCPUs (AMD EPYC)."]}}